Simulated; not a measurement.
{"material": "amorphous SiO₂/largely crystalline HfO₂ with an oxide layer of 75% Ba and 25% Cs", "family": "dipole layers between amorphous silica and largely crystalline hafnia", "design": {"dopant": "Ba", "codopant": "Cs", "share": 25}, "added_cations_1e14_per_cm2": {"Ba": 5.44, "Cs": 1.81}, "method": "Learned potentials made this structure. NEP89 quenched the two films, and PET-MAD relaxed them, and then, with every mass set to 25 u, melted the middle of the stack at 5000 K, held it at 3200 K for 4.5 ps, cooled it to 1400 K in 9 ps and then to 100 K, and relaxed it. r²SCAN at 500 eV (PAW, Γ point, dipole correction) then relaxed it for up to 12 steps, towards 0.12 eV/Å. Atoms tagged 0 stayed where the potentials put them, and those tagged 2 moved as one body. The undoped stacks' and crystalline oxides' values were calculated beforehand in the DFT code, with the same PAW files. A threshold shift is the vacuum step of a blank, which is the same stack with a layer of HfO₂, less this stack's.", "check_against_measurements": "This method missed its check: for six elements, differences between mean shifts were 0.32 V off, where 0.25 was allowed and predicting no change gives 0.44. That supports a large change's direction, and not its size. The other quantities are unchecked. No measured shift was compared for Ba. No measured shift was compared for Cs.", "limits": "There is no silicon channel, gate metal or fixed charge, and the layer was put at the interface by hand. The potentials have no explicit long-range electrostatics. PET-MAD's energies favour large dipoles more than r²SCAN's do, so it probably exaggerates differences between layers. The slab's free faces can set its gap. The melt's height is fixed by an assumed volume for each oxide, which the added thickness mostly repeats.", "note": "This is one small glass. Its step scatters from glass to glass by 0.6 to 1.2 V, depending on the layer, so only the mean of many is a prediction. A state's shares are as the DFT code divides it among the atoms, and another division would give other shares.", "zero_of_the_shifts": "The blank only adds HfO₂ to HfO₂, which should shift nothing, yet its vacuum step lies 0.26 ± 0.05 V from that of the stack with no layer, for an unknown cause. So the zero of these shifts is unsure by about that much, and those from the blank were mostly more negative than the measured ones.", "threshold_shift_of_all_cells_V": {"mean": -1.542, "standard_error": 0.089, "cells": 127, "mean_from_the_stack_with_no_layer": -1.273}, "r2SCAN": {"vacuum_step_hafnia_less_silica_eV": -0.712, "slab_gap_eV": 4.078, "highest_filled_state_shares": {"Si": 0.0, "O": 0.91, "Hf": 0.05, "Cs": 0.02, "Ba": 0.02}, "lowest_empty_state_shares": {"Si": 0.09, "O": 0.59, "Hf": 0.06, "Cs": 0.1, "Ba": 0.17}, "threshold_shift_V": -0.681, "largest_force_left_eV_per_angstrom": 0.076, "dopants": {"Ba": {"effective_coordination_number": 4.83, "oxygen_bond_angstrom": 2.675, "share_of_its_oxygens_on_Si": 0.36, "share_of_its_oxygens_on_Hf": 0.71}, "Cs": {"effective_coordination_number": 6.15, "oxygen_bond_angstrom": 3.137, "share_of_its_oxygens_on_Si": 0.86, "share_of_its_oxygens_on_Hf": 0.21}}, "Si_O_Si_bridges": 44, "oxygens_on_one_Si": 8, "O_O_bonds": 0}, "structure_from_the_learned_potentials": {"cell_angstrom": [10.5, 10.5, 30.0], "elements": "Si O O O O O O O O O Si Si O Si O O O O O Si O O Si Si Si O O Si O O O O O Si Si Si Si O O O Si O Si O O Si O Si O O O O O O O Si Si O O Si O Si Si O O Si O O O O O Si Hf Hf O Hf Hf O O O Hf O Hf O O O O O O O O O O O Hf Hf O O O O O O O O O O O Hf O O O Hf O Hf Hf O Hf O O Hf O Hf Hf O O Hf O O Hf O O Hf Hf O Hf O O O Hf O Hf O O Hf Cs O Ba Ba Ba Cs Ba O Ba O O O O Ba O", "tags": "010010000000111110100001100110100011110101010110101010110010011000011110111212122212222222211122112221121221121212111212122211122111212111121221111111111111111", "positions_angstrom": [[1.001, 0.464, 6.306], [0.724, 9.22, 10.087], [0.733, 9.462, 5.68], [10.414, 1.648, 5.965], [5.396, 8.361, 12.049], [9.079, 9.995, 8.644], [3.467, 5.588, 7.519], [7.79, 6.24, 5.318], [2.524, 7.428, 5.693], [0.857, 7.606, 7.631], [3.625, 1.691, 6.77], [9.263, 5.832, 5.901], [9.44, 0.713, 12.175], [4.49, 8.4, 10.682], [7.21, 4.111, 12.459], [9.952, 3.161, 11.819], [9.398, 5.609, 12.071], [1.061, 4.887, 7.868], [1.277, 9.748, 12.59], [0.24, 6.236, 8.261], [2.949, 3.075, 7.257], [9.174, 3.035, 7.998], [0.988, 7.881, 6.029], [7.926, 5.163, 11.518], [0.942, 3.323, 12.509], [4.939, 6.402, 5.37], [7.831, 2.153, 5.94], [9.458, 1.841, 10.986], [0.152, 6.256, 9.863], [4.55, 7.909, 7.451], [5.033, 1.926, 10.247], [6.599, 3.22, 7.998], [0.977, 0.293, 7.912], [2.572, 4.368, 8.131], [0.395, 0.552, 13.042], [0.079, 10.39, 9.155], [0.341, 5.937, 11.422], [7.468, 9.051, 10.521], [10.41, 6.859, 5.309], [7.117, 6.561, 11.46], [3.802, 6.824, 6.485], [8.099, 2.224, 10.191], [9.294, 2.764, 6.374], [7.866, 4.722, 9.891], [5.089, 1.95, 6.102], [7.057, 8.139, 11.836], [2.836, 4.173, 9.66], [7.906, 3.385, 8.975], [1.047, 3.571, 14.11], [3.947, 0.714, 8.004], [10.468, 5.47, 15.352], [9.305, 6.053, 7.525], [0.051, 1.293, 9.962], [6.349, 5.993, 7.48], [1.396, 4.753, 11.858], [1.401, 4.752, 15.22], [7.565, 9.588, 8.974], [6.233, 4.165, 5.544], [2.954, 8.088, 11.101], [6.339, 5.727, 5.874], [6.504, 0.295, 8.748], [4.982, 0.691, 9.268], [1.451, 8.652, 11.418], [2.498, 0.951, 5.858], [7.126, 8.416, 7.955], [6.422, 2.822, 6.411], [9.533, 4.225, 5.649], [10.495, 0.579, 14.565], [5.258, 7.284, 9.718], [1.433, 1.772, 12.474], [4.489, 9.865, 10.092], [5.906, 7.376, 8.185], [2.081, 6.524, 20.668], [6.749, 3.764, 17.415], [7.321, 2.203, 16.363], [8.784, 7.174, 24.263], [5.408, 8.671, 20.518], [1.78, 8.429, 22.678], [4.649, 3.914, 18.819], [1.784, 0.454, 22.873], [3.533, 9.841, 23.162], [5.283, 8.429, 22.68], [7.168, 7.596, 18.109], [0.036, 6.025, 24.686], [3.533, 3.218, 24.633], [8.783, 5.702, 22.876], [0.033, 8.464, 24.635], [5.282, 3.178, 22.677], [7.029, 3.217, 24.632], [7.033, 8.467, 24.638], [3.534, 0.778, 24.687], [8.738, 8.71, 18.765], [3.308, 4.573, 21.043], [5.165, 4.343, 16.231], [3.534, 4.59, 23.162], [0.033, 9.839, 23.164], [3.714, 9.92, 20.968], [10.452, 9.753, 20.94], [0.034, 3.216, 24.631], [7.032, 0.777, 24.691], [1.784, 3.179, 22.677], [7.286, 7.707, 16.189], [0.174, 6.991, 20.916], [3.534, 6.027, 24.689], [5.686, 8.826, 18.544], [8.782, 8.429, 22.68], [5.285, 0.453, 22.873], [1.648, 3.452, 20.291], [4.209, 6.936, 20.606], [5.282, 5.704, 22.873], [2.239, 8.164, 19.583], [7.033, 9.84, 23.167], [0.085, 4.301, 21.168], [1.785, 7.174, 24.26], [5.407, 5.42, 20.112], [3.596, 6.699, 17.51], [3.542, 4.812, 17.241], [8.782, 0.453, 22.877], [9.048, 5.711, 19.236], [5.284, 1.924, 24.26], [6.925, 4.498, 21.051], [8.783, 1.925, 24.262], [5.283, 7.174, 24.263], [7.032, 6.028, 24.687], [2.812, 8.778, 15.845], [10.314, 5.158, 17.678], [7.559, 2.798, 19.122], [0.034, 0.777, 24.687], [1.784, 1.926, 24.26], [2.236, 1.618, 19.967], [1.573, 4.039, 16.728], [1.77, 10.113, 20.104], [7.032, 4.59, 23.162], [1.768, 5.199, 19.107], [0.034, 4.59, 23.161], [1.386, 10.045, 18.156], [6.983, 7.26, 20.432], [6.873, 9.927, 21.064], [8.79, 4.031, 20.225], [1.786, 5.704, 22.87], [9.071, 8.031, 20.61], [3.529, 8.468, 24.632], [8.782, 3.179, 22.678], [2.056, 8.143, 17.502], [2.594, 1.114, 15.89], [2.83, 5.442, 15.092], [5.306, 1.733, 20.492], [8.685, 3.437, 14.565], [9.504, 7.958, 14.892], [6.35, 0.916, 12.729], [9.031, 0.879, 18.005], [0.42, 7.059, 17.332], [4.782, 7.404, 15.15], [6.347, 5.737, 18.375], [10.339, 3.283, 18.924], [0.756, 7.343, 12.096], [8.51, 4.601, 16.884], [4.922, 4.35, 10.631], [7.789, 8.574, 13.146]]}, "structure_after_r2SCAN": {"cell_angstrom": [10.5, 10.5, 30.0], "elements": "Si O O O O O O O O O Si Si O Si O O O O O Si O O Si Si Si O O Si O O O O O Si Si Si Si O O O Si O Si O O Si O Si O O O O O O O Si Si O O Si O Si Si O O Si O O O O O Si Hf Hf O Hf Hf O O O Hf O Hf O O O O O O O O O O O Hf Hf O O O O O O O O O O O Hf O O O Hf O Hf Hf O Hf O O Hf O Hf Hf O O Hf O O Hf O O Hf Hf O Hf O O O Hf O Hf O O Hf Cs O Ba Ba Ba Cs Ba O Ba O O O O Ba O", "tags": "010010000000111110100001100110100011110101010110101010110010011000011110111212122212222222211122112221121221121212111212122211122111212111121221111111111111111", "positions_angstrom": [[1.001, 0.464, 6.306], [0.706, 9.264, 10.07], [0.733, 9.462, 5.68], [10.414, 1.648, 5.965], [5.35, 8.374, 12.026], [9.079, 9.995, 8.644], [3.467, 5.588, 7.519], [7.79, 6.24, 5.318], [2.524, 7.428, 5.693], [0.857, 7.606, 7.631], [3.625, 1.691, 6.77], [9.263, 5.832, 5.901], [9.567, 0.794, 12.194], [4.464, 8.405, 10.651], [7.18, 4.198, 12.402], [9.967, 3.254, 11.798], [9.374, 5.683, 12.042], [1.061, 4.887, 7.868], [1.445, 9.935, 12.478], [0.24, 6.236, 8.261], [2.949, 3.075, 7.257], [9.174, 3.035, 7.998], [0.988, 7.881, 6.029], [7.913, 5.231, 11.45], [0.89, 3.514, 12.574], [4.939, 6.402, 5.37], [7.831, 2.153, 5.94], [9.502, 1.906, 10.996], [0.154, 6.324, 9.859], [4.55, 7.909, 7.451], [5.043, 1.939, 10.246], [6.599, 3.22, 7.998], [0.977, 0.293, 7.912], [2.572, 4.368, 8.131], [0.535, 0.68, 13.045], [0.065, 10.433, 9.154], [0.318, 6.074, 11.433], [7.457, 9.096, 10.527], [10.41, 6.859, 5.309], [7.114, 6.627, 11.402], [3.802, 6.824, 6.485], [8.121, 2.252, 10.212], [9.294, 2.764, 6.374], [7.874, 4.749, 9.852], [5.089, 1.95, 6.102], [7.012, 8.186, 11.825], [2.82, 4.168, 9.661], [7.906, 3.385, 8.975], [0.874, 3.893, 14.163], [3.947, 0.714, 8.004], [10.41, 5.971, 15.28], [9.305, 6.053, 7.525], [0.065, 1.349, 9.941], [6.349, 5.993, 7.48], [1.391, 4.907, 11.879], [1.298, 5.174, 15.169], [7.565, 9.588, 8.974], [6.233, 4.165, 5.544], [2.922, 8.086, 11.034], [6.339, 5.727, 5.874], [6.504, 0.295, 8.748], [4.984, 0.699, 9.268], [1.471, 8.747, 11.391], [2.498, 0.951, 5.858], [7.126, 8.416, 7.955], [6.422, 2.822, 6.411], [9.533, 4.225, 5.649], [10.65, 0.586, 14.561], [5.246, 7.287, 9.706], [1.5, 2.005, 12.6], [4.479, 9.875, 10.079], [5.906, 7.376, 8.185], [1.94, 7.339, 20.57], [6.658, 4.52, 17.387], [7.158, 2.902, 16.402], [8.663, 8.081, 24.178], [5.331, 9.487, 20.437], [1.66, 9.335, 22.594], [4.496, 4.625, 18.717], [1.663, 1.361, 22.788], [3.412, 10.748, 23.078], [5.162, 9.336, 22.596], [7.108, 8.319, 18.1], [-0.085, 6.931, 24.602], [3.412, 4.124, 24.549], [8.662, 6.609, 22.792], [-0.088, 9.371, 24.55], [5.161, 4.085, 22.592], [6.908, 4.123, 24.548], [6.912, 9.374, 24.553], [3.414, 1.684, 24.602], [8.664, 9.521, 18.677], [3.183, 5.427, 20.933], [5.139, 5.167, 16.139], [3.413, 5.496, 23.077], [-0.088, 10.746, 23.08], [3.614, 10.761, 20.857], [10.336, 10.655, 20.822], [-0.087, 4.123, 24.547], [6.911, 1.684, 24.607], [1.663, 4.086, 22.592], [7.206, 8.396, 16.181], [0.046, 7.849, 20.851], [3.413, 6.934, 24.605], [5.594, 9.55, 18.463], [8.662, 9.336, 22.596], [5.164, 1.36, 22.788], [1.476, 4.264, 20.221], [4.104, 7.772, 20.512], [5.161, 6.61, 22.789], [2.139, 8.946, 19.472], [6.912, 10.746, 23.082], [-0.044, 5.207, 21.089], [1.664, 8.081, 24.176], [5.176, 6.162, 20.055], [3.434, 7.338, 17.42], [3.447, 5.466, 17.114], [8.661, 1.359, 22.793], [8.922, 6.543, 19.079], [5.163, 2.831, 24.176], [6.796, 5.409, 20.975], [8.662, 2.832, 24.177], [5.162, 8.081, 24.178], [6.911, 6.935, 24.602], [2.886, 9.457, 15.793], [10.242, 5.888, 17.596], [7.428, 3.63, 19.126], [-0.087, 1.684, 24.603], [1.664, 2.833, 24.176], [2.074, 2.429, 19.889], [1.475, 4.611, 16.732], [1.684, 10.912, 19.99], [6.911, 5.497, 23.077], [1.574, 5.997, 19.032], [-0.087, 5.497, 23.077], [1.334, 10.814, 18.045], [6.957, 8.167, 20.401], [6.741, 10.849, 20.959], [8.647, 4.924, 20.17], [1.665, 6.611, 22.786], [8.974, 8.929, 20.552], [3.408, 9.375, 24.548], [8.662, 4.085, 22.594], [1.996, 8.877, 17.39], [2.698, 1.736, 15.892], [2.741, 5.816, 14.953], [5.147, 2.55, 20.41], [8.562, 3.999, 14.6], [9.468, 8.557, 14.936], [6.385, 1.001, 12.732], [8.907, 1.615, 18.218], [0.36, 7.776, 17.155], [4.829, 7.938, 15.127], [6.185, 6.505, 18.376], [10.195, 4.074, 18.915], [0.696, 7.499, 12.096], [8.403, 5.319, 16.812], [4.805, 4.342, 10.832], [7.688, 8.646, 13.151]]}, "run_times": ["melt and quench of 2 cells with the learned potential PET-MAD, 64 runs (159 atoms): 1,975 to 6,452 s each on 4 vCPUs (AMD EPYC, Intel Xeon).", "r²SCAN relaxation, 127 runs (159 atoms): 155 to 1,009 s each on 16 vCPUs (AMD EPYC, Intel Xeon).", "HSE06 single point, 4 runs (159 atoms): 439 to 896 s each on 16 vCPUs (AMD EPYC, Intel Xeon).", "r²SCAN relaxation (159 atoms): 468 s on 16 vCPUs (AMD EPYC)."]}